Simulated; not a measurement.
{"formula": "KLiBiF6", "space_group": "P-31c", "property": "band gap", "method": {"name": "HSE06, without phonons or spin–orbit coupling, but for the values that name the coupling", "program": "dft", "known_error": "We have no test on such magnets, and in our tests on 44 magnetic insulators of 3d metals HSE06 missed the measured gap by 0.7 eV on average."}, "notes": ["Whether the gap is direct is judged in the zone of the magnetic cell, which is twice as large as the crystal's primitive cell and folds its bands.", "That is with the moments along c, and is only an estimate, since a magnet's band edges may be other states in the two methods.", "The remaining notes are on the crystal's structure and ground state.", "r²SCAN can choose the wrong magnetic order, or give one to a crystal that really has none."], "caution": "The crystal's structure or ground state is in some doubt; see the notes after the results.", "structure": {"cell": {"a": 5.517, "c": 11.476}, "sites": [["K", "2b", 0, 0, 0], ["Li", "2c", "1/3", "2/3", 0.25], ["Bi", "2d", "2/3", "1/3", 0.25], ["F", "12i", 0.0122, 0.3778, 0.1491]], "relaxed_in": "r²SCAN", "starting_structure": "a calculated one from the Alexandria database"}, "values": {"band_gap_eV": 1.47, "gap_type": "indirect", "least_direct_gap_eV": 1.58, "band_gap_with_spin_orbit_eV": 1.47, "sizes_of_the_largest_moments_within_atomic_spheres_μB": {"Bi": 0.15, "F": 0.12}}, "ground_state": {"method": "r²SCAN", "program": "dft", "energy_above_hull_meV_per_atom": 96, "band_gap_eV": 0.55, "band_gap_with_spin_orbit_eV": 0.56, "magnetic_order": "antiferromagnetic"}, "notes_on_the_results": {"notes": ["Spin–orbit coupling doesn't change the gap in r²SCAN on this structure, and so is taken not to change HSE06's.", "The coupling changes the ground state's gap by at most a third, and on average narrows its direct gaps by under a third of the least one, so the bands are taken not to be inverted by it.", "The remaining notes are on the crystal's structure and ground state.", "Each spin is spread over several atoms or lies between them. The spin density's absolute value adds up to 1.09 μB per formula unit, and the moments within atomic spheres, without their signs, to 0.86. The state that counts as parallel spins has a net moment of 1.00 μB per formula unit.", "The ground state's band edges weren't searched for again with spin–orbit coupling, so its gap with that may be too wide.", "By the formula's charges, its Bi has a partly filled s shell, so in the real crystal those ions may split into two valences, and have no moments. In our tests the lowest forms of BaBiO₃, SrBiO₃ and BiO₂ had two Bi sites and no moments."]}, "run_times": {"this_property": ["HSE06 single point with band energies (36 atoms, 18 k-points, bands at 6 k-points, spin-polarised): 1.9 min on 32 vCPUs (Intel Xeon)."]}}